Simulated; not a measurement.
{"series": "Permittivity and gap: rutile TiO₂ with 1 M for Ti and 1 W for Ti in 16 formula units, in the lowest arrangement found, stress-free", "what_changes": "M", "about": "These values are gathered from the members' own records, and the series may have further members that aren't given here. A pair of members is compared in the methods that have both. The methods disagree on it if two put it in opposite orders, each by more than any stated margin, and it's otherwise too close to tell if one is within that margin. Signs are counted likewise. A percentage is null where the mean size is within the margin. Agreement between methods doesn't show that they're right.", "quantities": [{"quantity": "1000 over the mean static permittivity", "methods_and_checks": ["DFT in VASP at 0 K, in small ordered cells, from structures that the learned potential PET-MAD proposed. Each functional has its own relaxations. A ferroelectric cell's permittivity is that of one frozen domain. So a dopant or strain that makes it more polar can lower it here, and yet raise it at room temperature, by bringing the Curie point nearer. No such permittivity has a check against measurements. Of the checks against measurements that bear on such cells, r²SCAN+rVV10 passed 1 and missed 3, as the members' records say. It missed the check of changes with doping and alloying. A doped cell is one arrangement in one shape of cell, either of which can decide the sign of a change. Undoped rutile TiO₂ is much too soft here. Its permittivity in r²SCAN+rVV10 is about 270 along a and 440 along c, against a measured 90 and 167 at room temperature, and 115 and 251 at 4 K (Samara and Peercy). So it probably turns polar too readily with strain or dopants. In PBEsol even the stress-free crystal distorts, by its vibration at (½, ½, ¼), which the real one doesn't."], "members": [{"member": "Be", "note": "By formal charges, its ions' shifts give a polarisation in µC/cm² of 15.1 in r²SCAN+rVV10, 15.2 in PBEsol and 15.4 in the LDA. Its own record lists a doubt.", "r²SCAN+rVV10": 8.2, "PBEsol": 6.0, "LDA": 9.0}, {"member": "Mg", "note": "By formal charges, its ions' shifts give a polarisation in µC/cm² of 1 in r²SCAN+rVV10, 3.1 in PBEsol and 0 in the LDA. Its own record lists a doubt.", "r²SCAN+rVV10": 3.5, "PBEsol": 1.7, "LDA": 4.9}, {"member": "Zn", "note": "By formal charges, its ions' shifts give a polarisation in µC/cm² of 0.7 in r²SCAN+rVV10, 2.7 in PBEsol and 0.2 in the LDA. In PBEsol a direction is too flat to resolve, so the value may be as low as 0. Its own record lists a doubt.", "r²SCAN+rVV10": 2.9, "PBEsol": 0.4, "LDA": 4.6}], "agreement": {"margin": 0.3, "all methods": {"on_each_member's_sign": {"agree": 3, "disagree": 0}, "on_each_pair's_order": {"agree": 2, "disagree": 0, "too_close_to_tell": 1}}, "PBEsol against r²SCAN+rVV10": {"on_each_member's_sign": {"agree": 3, "disagree": 0}, "on_each_pair's_order": {"agree": 3, "disagree": 0}, "mean_difference": -2.17, "mean_absolute_difference_as_percent_of_the_mean_size": 44.5, "mean_absolute_difference_in_changes_between_members_as_percent_of_their_mean_size": 13.2}, "LDA against r²SCAN+rVV10": {"on_each_member's_sign": {"agree": 3, "disagree": 0}, "on_each_pair's_order": {"agree": 2, "disagree": 0, "too_close_to_tell": 1}, "mean_difference": 1.3, "mean_absolute_difference_as_percent_of_the_mean_size": 26.7, "mean_absolute_difference_in_changes_between_members_as_percent_of_their_mean_size": 17.0}}}, {"quantity": "the permittivity between fields of ±1 MV/cm along the most polarisable axis", "methods_and_checks": ["DFT in VASP at 0 K, in small ordered cells, from structures that the learned potential PET-MAD proposed. Each functional has its own relaxations. Of the checks against measurements that bear on such cells, r²SCAN+rVV10 passed none and missed 1, as the members' records say. A doped cell is one arrangement in one shape of cell, either of which can decide the sign of a change."], "members": [{"member": "Be", "note": "Its own record lists a doubt.", "r²SCAN+rVV10": 139.0, "PBEsol": 178.0, "LDA": 132.0}, {"member": "Mg", "note": "The field switches it in PBEsol. Its own record lists a doubt.", "r²SCAN+rVV10": 220.0, "PBEsol": 293.0, "LDA": 199.0}, {"member": "Zn", "note": "Its own record lists a doubt.", "r²SCAN+rVV10": 200.0, "PBEsol": 240.0, "LDA": 161.0}], "agreement": {"margin": 6.0, "all methods": {"on_each_member's_sign": {"agree": 3, "disagree": 0}, "on_each_pair's_order": {"agree": 3, "disagree": 0}}, "PBEsol against r²SCAN+rVV10": {"on_each_member's_sign": {"agree": 3, "disagree": 0}, "on_each_pair's_order": {"agree": 3, "disagree": 0}, "mean_difference": 50.7, "mean_absolute_difference_as_percent_of_the_mean_size": 27.2, "mean_absolute_difference_in_changes_between_members_as_percent_of_their_mean_size": 42.0}, "LDA against r²SCAN+rVV10": {"on_each_member's_sign": {"agree": 3, "disagree": 0}, "on_each_pair's_order": {"agree": 3, "disagree": 0}, "mean_difference": -22.3, "mean_absolute_difference_as_percent_of_the_mean_size": 12.0, "mean_absolute_difference_in_changes_between_members_as_percent_of_their_mean_size": 39.5}}}, {"quantity": "the gap, in eV", "methods_and_checks": ["DFT in VASP at 0 K, in small ordered cells, from structures that the learned potential PET-MAD proposed. Each functional has its own relaxations, but for the hybrids and any G₀W₀, which are on the r²SCAN+rVV10 structures. Of the checks against measurements that bear on such cells, HSE06 passed 1 and missed none, as the members' records say. A doped cell is one arrangement in one shape of cell, either of which can decide the sign of a change."], "members": [{"member": "Be", "note": "Its own record lists a doubt.", "r²SCAN+rVV10": 2.35, "PBEsol": 1.99, "LDA": 1.96, "HSE06": 3.54, "dielectric-dependent hybrid": 3.26}, {"member": "Mg", "note": "Its own record lists a doubt.", "r²SCAN+rVV10": 2.28, "PBEsol": 1.94, "LDA": 1.91, "HSE06": 3.46, "dielectric-dependent hybrid": 3.13}, {"member": "Zn", "note": "Its own record lists a doubt.", "r²SCAN+rVV10": 2.28, "PBEsol": 1.94, "LDA": 1.91, "HSE06": 3.46, "dielectric-dependent hybrid": 3.1}], "agreement": {"margin": 0.02, "all methods": {"on_each_member's_sign": {"agree": 3, "disagree": 0}, "on_each_pair's_order": {"agree": 2, "disagree": 0, "too_close_to_tell": 1}}, "PBEsol against r²SCAN+rVV10": {"on_each_member's_sign": {"agree": 3, "disagree": 0}, "on_each_pair's_order": {"agree": 2, "disagree": 0, "too_close_to_tell": 1}, "mean_difference": -0.347, "mean_absolute_difference_as_percent_of_the_mean_size": 15.1, "mean_absolute_difference_in_changes_between_members_as_percent_of_their_mean_size": 28.6}, "LDA against r²SCAN+rVV10": {"on_each_member's_sign": {"agree": 3, "disagree": 0}, "on_each_pair's_order": {"agree": 2, "disagree": 0, "too_close_to_tell": 1}, "mean_difference": -0.377, "mean_absolute_difference_as_percent_of_the_mean_size": 16.4, "mean_absolute_difference_in_changes_between_members_as_percent_of_their_mean_size": 28.6}, "HSE06 against r²SCAN+rVV10": {"on_each_member's_sign": {"agree": 3, "disagree": 0}, "on_each_pair's_order": {"agree": 2, "disagree": 0, "too_close_to_tell": 1}, "mean_difference": 1.18, "mean_absolute_difference_as_percent_of_the_mean_size": 51.4, "mean_absolute_difference_in_changes_between_members_as_percent_of_their_mean_size": 14.3}, "dielectric-dependent hybrid against r²SCAN+rVV10": {"on_each_member's_sign": {"agree": 3, "disagree": 0}, "on_each_pair's_order": {"agree": 2, "disagree": 0, "too_close_to_tell": 1}, "mean_difference": 0.86, "mean_absolute_difference_as_percent_of_the_mean_size": 37.3, "mean_absolute_difference_in_changes_between_members_as_percent_of_their_mean_size": 128.6}}}]}